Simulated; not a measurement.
{"formula": "Al2S3", "space_group": "Cmc2_1", "property": "one free layer's structure and bands, and the energy to peel it off the crystal", "method": {"name": "r²SCAN+rVV10, with HSE06 for the gap that is marked so", "program": "dft", "known_error": "In our tests its exfoliation energies lay within the wide scatter of measurements for three crystals and 35% under the one measurement for a fourth, the gaps of 11 monolayers were on average a fifth narrower than tunnelling spectra give on a substrate (which itself narrows them), and the ionisation energies of three dichalcogenides were within 0.15 eV of the usual values on a substrate, so that with the narrow gaps their affinities came out 0.4 to 0.6 eV too large, while wide-gap BN's ionisation energy was 1.5 eV too small. Those tests were all without HSE06."}, "notes": ["X lies along the layer's a, and Y along its b.", "Here k is in the reciprocal vectors of the layer's cell.", "The layer's values leave out spin–orbit coupling.", "The shortest contact between the crystal's layers is S–S.", "The layer was relaxed with about 14 Å of vacuum between its images, keeping its symmetry, and wasn't tested for distortions or unstable vibrations. Its cell is converged to about 0.3% by its stress, with any steps made between relaxations in fixed cells.", "The space group and the ground state are the bulk crystal's, as are the sizes of the errors in the later notes, though their warnings about the method hold for the layer too.", "The remaining notes are on the crystal's structure and ground state.", "The gap in r²SCAN+rVV10 is typically 20 to 30% too narrow, by our tests."], "caution": "Some of these results are doubtful; see the notes after them.", "values": {"exfoliation_energy_meV_per_Å2": 17.1, "exfoliation_energy_meV_per_atom": 36, "layer_band_gap_eV": 3.61, "layer_gap_is_direct": false, "layer_least_direct_gap_eV": 3.74, "layer_valence_top_at": "a point near k = (0.12, 0.14)", "layer_conduction_bottom_at": "a point 0.7 of the way from Γ to X", "layer_band_gap_hse06_eV": 4.19, "layer_ionisation_energy_eV": 7.21, "layer_electron_affinity_eV": 3.6, "layer_magnetic_order": "none", "layer_thickness_between_outermost_nuclei_Å": 6.78, "layer_strain_when_freed_percent": {"least": -0.2, "greatest": 0.1}, "layer_spacing_in_the_crystal_Å": 9.3, "shortest_contact_between_layers_Å": 3.83}, "structure": {"free_layer": {"layer_group_in_its_standard_setting": "pm2_1n", "cell": {"a": 3.586, "b": 5.862, "gamma": 90.0}, "columns": ["element", "x", "y", "height_Å"], "atoms": [["Al", 0.5, 0.5332, -2.434], ["Al", 0.0, 0.9669, -1.497], ["Al", 0.5, 0.4669, 1.497], ["Al", 0.0, 0.0332, 2.434], ["S", 0.0, 0.6939, -3.388], ["S", 0.5, 0.157, -2.551], ["S", 0.5, 0.7305, -0.456], ["S", 0.0, 0.2305, 0.456], ["S", 0.0, 0.657, 2.551], ["S", 0.5, 0.1939, 3.388]], "relaxed_in": "r²SCAN+rVV10"}, "bulk_crystal": {"cell": {"a": 3.592, "b": 18.601, "c": 5.858}, "sites": [["Al", "4a", 0, 0.1184, 0], ["Al", "4a", 0, 0.33, 0.0665], ["S", "4a", 0, 0.1134, 0.3766], ["S", "4a", 0, 0.2251, 0.8042], ["S", "4a", 0, 0.4322, 0.3374]], "relaxed_in": "r²SCAN+rVV10", "starting_structure": "a calculated one from the Alexandria database"}}, "ground_state": {"method": "r²SCAN+rVV10", "program": "dft", "energy_above_hull_meV_per_atom": 15, "magnetic_order": "none"}, "notes_on_the_results": {"notes": ["Where the edges lie is less sure than the gap, since other valleys may come close.", "In HSE06, by the DFT code, at the same positions and without spin–orbit coupling, the layer's gap is 4.19 eV, indirect by 0.14 eV. The crystal's gap in HSE06 is 3.66 eV.", "The remaining notes are on the crystal's structure and ground state.", "The crystal lies 15 meV per atom above another structure of this formula, one from the Materials Project in space group I4_1/amd."]}, "run_times": {"this_property": ["r²SCAN+rVV10 single point, 8 runs (10 atoms): from 8 s (84 k-points) to 23 s (28 k-points, cell with vacuum) on 4 vCPUs (Intel Xeon), summing to 1.8 min.", "r²SCAN+rVV10 relaxation in a fixed cell, 4 runs (10 atoms, 28 k-points, cell with vacuum): from 17 s (5 steps) to 28 s (4 steps) on 4 vCPUs (Intel Xeon), summing to 92 s.", "r²SCAN+rVV10 single point with band energies (10 atoms, 28 k-points, bands at 61 k-points, cell with vacuum): 12 s on 16 vCPUs (Intel Xeon).", "r²SCAN+rVV10 single point with band energies (10 atoms, 28 k-points, bands at 22 k-points, cell with vacuum): 16 s on 4 vCPUs (Intel Xeon).", "HSE06 single point with band energies, 2 runs (10 atoms): 16 s (36 k-points, bands at 4 k-points) and 31 s (18 k-points, bands at 5 k-points, cell with vacuum) on 16 vCPUs (Intel Xeon).", "Together these used 30 vCPU-minutes."]}}